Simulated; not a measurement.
{"step": "Mo(N(CH3)2)4* → Mo(CH3NCH2)(N(CH3)2)3* + H*", "covered_by": "CH3*, 8 in the cell, or 4.8 a nm²", "face": "tetragonal MoSi₂(112)", "about": "Part of a network of reactions for the thermal atomic layer deposition of MoSi2 on itself. The slab was cut from the crystal at rev-vdW-DF2's lattice (a = 3.215, c = 7.867 Å), and is 8.3 Å thick, with its lowest 57% of atoms held and Si outermost. In rev-vdW-DF2 it had the lowest surface energy of 19 endings of 9 low-index faces that aren't polar, each in its smallest cell, at chemical potentials midway between those of the film's equilibria with its two neighbouring solids. In rev-vdW-DF2's tests of this slab with Cl, CO and an adatom, a finer k-mesh than the energies' moved an energy of adsorption by up to 0.02 eV (1.8%), a wider cell (where the site was the same) by 0.03 eV (2.3%), and more held layers by 0.09 eV (7.4%), where the percentages are of those energies' mean size. Its outer atoms shift off their symmetric places, in patterns that lie within 0.02 eV a cell of one another. The film is taken to be this form of the crystal, though it may grow in another, or be amorphous.", "method": "Plane-wave PAW DFT in our DFT code. rev-vdW-DF2 made the structures and vibrations, from starts that learned potentials proposed, and r²SCAN+rVV10, optB88-vdW and RPBE are single points on those structures. optB88-vdW is close kin to rev-vdW-DF2, so their agreement shows little. RPBE has no dispersion, so it binds large fragments too weakly, to the slab and to each other. A star marks what is adsorbed. Energies are electronic, with no zero-point energy unless they say so. PET-MAD ran with D3 dispersion. The slab is Mo32Si80, with its lowest 64 atoms held, in a cell of 1.65 nm² by 30 Å, with a dipole correction. Its k-mesh is 2×2 shifted for structures and 2×2 shifted for energies, which are extrapolated from a Gaussian smearing of 0.2 eV. Each energy had a search for lower electronic states. rev-vdW-DF2's also tested for a magnet, and the other methods have spin only where it found one. In a bond or a structure the slab's atoms are marked (s) and the layer's (l), and z is from the slab's highest atom under the layer alone. Atoms count as bonded within 1.22 times the sum of their covalent radii plus 0.1 Å, and hollows of different stacking aren't told apart. Wavenumbers are with the slab held still, so by the reduced mass the stretch of a bond to one of its atoms is too low, by up to about half where that atom is much the lighter. The layer is held still too, so the stretch of a heavy atom's bond to one of its light atoms can be several times too low. The layer's copies are spectators, and whatever the equation names is added to them. Every structure has that same count, which stay whole on the slab but are arranged anew, and its energy is taken against the layer alone, as its own search arranged it, which needn't be the lowest way. What is added can squeeze the spectators into the rest of a small cell, which can cost more than on a wide face at this coverage. Only a metal atom that is added, bare or in a complex, may bond to spectators, and not if one of its ligands is their like. Any other bond to one counts as another species, and so as another step. Whether such a layer would form, or last at a process's temperature, isn't tested here. Each reactant and product is at its lowest found, in a cell of its own with the whole layer. But Mo(N(CH3)2)4* was sought by landing the free molecule, so a lower form may lie behind a barrier. A path may pass through such a form, and the values still count from the given one.", "the_layer_alone_in_rev-vdW-DF2": {"copies_by_their_bonds": {"C to 1 Si": 8}}, "search": "The learned potential PET-MAD began 18 scans and 40 guesses with the bonds half made, tried tops in 112 further arrangements of the spectators, and refined the lowest. A further search put DFT's top on the clean face among the spectators. DFT tried only the lowest few paths, and a lower one may exist. Moves between sites, of the spectators too, are taken to be faster than the step.", "known_errors": ["Against 15 barriers of small molecules on Ru, Rh, Ir and NiAl, derived from measurements (three are those of functionals that match molecular beams, one of them RPBE), the mean absolute error was 0.41 eV (46% of the mean size) in rev-vdW-DF2, 0.50 (55%) in r²SCAN+rVV10, 0.35 (39%) in optB88-vdW and 0.16 (18%) in RPBE. On average rev-vdW-DF2 put the 7 from the gas 0.56 eV (77%) too low, the 5 splittings on the surface 0.29 eV (31%) too low and the 3 recombinations 0.28 eV (22%) too high. In rev-vdW-DF2, 29 differences between them of over 0.2 eV (0.87 on average) were 58% off, and 86% had the right sign. So rev-vdW-DF2 missed our pass mark (0.2 eV and 25%, with differences under 50% off and 85% right in sign). RPBE met it. Trends between faces are barely tested. No measured case had a halogen, a precursor or a large ligand, or was on Mo or a silicide.", "In all 26 whole reactions that were checked against tabulated enthalpies (of metal halides, carbonyls and RuO₄), all four methods put the way from the gaseous precursor to the film too far uphill, by a mean 1.6 to 1.9 eV a molecule (47% to 57% of the mean size). Their spread doesn't show this error, and how it's shared among the steps is unknown.", "That check is of clean faces. Among spectators only two values were checked, water's binding among O on Ru and CO's barrier to burning among O on Rh (with 0.44 of a layer, against the measured 0.5), and the mean absolute error was 0.18 eV (20% of the mean size) in rev-vdW-DF2, 0.33 (37%) in r²SCAN+rVV10, 0.18 (21%) in optB88-vdW and 0.27 (30%) in RPBE. These are too few for a pass.", "A lower arrangement may exist. A fragment that is no step's reactant has seldom had such a start.", "Of 161 random states and tops on covered faces, a search twice as long from another seed found one lower by over 0.1 eV for 29 (18%), by 1.12 eV at most, and only a higher one for 25. It found one for 1 of the 2 that had none.", "In 14 random cases with no spin in the narrower cells, VASP's r²SCAN+rVV10 gave the saddles' heights over their two ends within 0.008 eV of this program's on average (1.0% of their mean size), and 0.04 eV at worst."], "outcome": "The top is a saddle that was converged on DFT's forces, with a negative curvature along its mode. DFT relaxations from its two sides gave the structures before and after it. Those could stop at 0.05 eV/Å, so either may be a shelf and no true minimum.", "top_above_the_reactants_eV": {"covered": {"rev-vdW-DF2": 2.01, "r²SCAN+rVV10": 2.02, "optB88-vdW": 2.05, "RPBE": 3.72, "range": "1.71 eV, 70% of their mean size (0.04 eV without RPBE)"}, "clean": {"rev-vdW-DF2": 1.21, "r²SCAN+rVV10": 1.2, "optB88-vdW": 1.2, "RPBE": 1.21}}, "top_above_the_free_molecule_eV": {"covered": {"rev-vdW-DF2": 1.22, "r²SCAN+rVV10": 1.15, "optB88-vdW": 1.03, "RPBE": 4.05, "range": "3.02 eV, 162% of their mean size (0.19 eV without RPBE)", "signs": "agree"}, "clean": {"rev-vdW-DF2": -1.94, "r²SCAN+rVV10": -2.22, "optB88-vdW": -1.99, "RPBE": 0.92}}, "rise_of_the_top_from_the_clean_face_eV": {"rev-vdW-DF2": 3.16, "r²SCAN+rVV10": 3.37, "optB88-vdW": 3.02, "RPBE": 3.14, "range": "0.35 eV, 11% of their mean size (0.35 eV without RPBE)", "signs": "agree"}, "rates": {"about": "By transition-state theory, at kT/h over the highest in free energy of the top and the two sides, with no tunnelling, diffusion or count of equivalent paths. Where two fragments meet, a constant is per site, and is to be multiplied by both coverages. The adsorbate's atoms vibrate harmonically on a rigid slab, with imaginary modes and those under 50 cm⁻¹ raised to that, which understates the entropy of what is loosely bound. They leave out the layer's own vibrations and the entropy of its arrangements. The products apart have no energy here, so no rise to them is counted.", "°C": [200, 300, 400], "forward": {"rev-vdW-DF2_zero_point_change_to_the_top_eV": -0.16, "rev-vdW-DF2_prefactor_over_the_top_at_300_°C_per_s": "1.4e+11", "log10_rate_constant_per_s": {"rev-vdW-DF2": [-8.5, -5.1, -2.7], "r²SCAN+rVV10": [-8.6, -5.2, -2.7], "optB88-vdW": [-8.9, -5.4, -3.0], "RPBE": [-26.8, -20.2, -15.5], "range": [18.3, 15.1, 12.8], "range_without_RPBE": [0.4, 0.3, 0.3]}}, "from_the_gas": {"about": "Of an ideal gas that is trapped at every collision, and then either leaves or takes this step, on 15 sites a nm². It assumes a free way to where the path begins, which may be a ready hole in the layer, so the real chance may be orders of magnitude lower.", "collisions_per_site_and_s_at_10_Pa": [4900.0, 4400.0, 4100.0], "log10_chance_per_collision_if_the_way_in_is_free": {"rev-vdW-DF2": [-20.0, -17.8, -16.1], "r²SCAN+rVV10": [-19.2, -17.1, -15.6], "optB88-vdW": [-18.0, -16.1, -14.7], "RPBE": [-50.2, -42.6, -37.3], "range": [32.2, 26.5, 22.6], "range_without_RPBE": [2.0, 1.7, 1.4]}}}, "in_rev-vdW-DF2": {"apart": {"Mo(N(CH3)2)4*": "it lies clear of the slab"}, "along_the_path": {"before": {"eV_against_the_top_on_the_structures_mesh": -1.29, "parting_C20–H21_Å": 1.11, "bonded": "it lies clear of the slab"}, "top": {"eV_against_the_top_on_the_structures_mesh": 0.0, "parting_C20–H21_Å": 1.53, "bonded": "H to 1 Mo; N to 1 Si"}, "after": {"eV_against_the_top_on_the_structures_mesh": -1.19, "parting_C20–H21_Å": 2.89, "bonded": "H to 1 Mo; N to 1 Si"}}, "at_the_top": {"bonds_to_the_slab_Å": {"H21–Mo(s)": [2.01], "N24–Si(s)": [2.03]}, "own_bonds_Å": {"Mo1–N6": 1.95, "C2–N6": 1.46, "N6–C7": 1.46, "Mo1–N15": 1.92, "C11–N15": 1.45, "N15–C16": 1.46, "Mo1–C20": 2.4, "Mo1–N24": 2.13, "C20–N24": 1.44, "N24–C25": 1.48, "Mo1–N33": 1.96, "C29–N33": 1.46, "N33–C34": 1.46}, "bader_charge_e": -0.14, "bader_charges_e": {"Mo1": 1.8, "C2": 0.32, "N6": -1.03, "C7": 0.31, "C11": 0.29, "N15": -1.07, "C16": 0.33, "C20": 0.1, "N24": -1.26, "C25": 0.28, "C29": 0.33, "N33": -1.05, "C34": 0.32}, "work_function_eV": {"the_layer_alone": 4.2, "with_it": 3.18}, "moment_of_the_cell_μB": 0.61, "wavenumbers_cm-1": "1183i 44 51 57 67 74 84 98 102 110 119 124 138 161 177 194 203 212 218 221 238 255 258 276 287 288 297 301 327 335 357 370 375 391 460 535 546 558 578 616 879 894 917 923 932 992 1013 1023 1027 1032 1042 1048 1052 1055 1089 1094 1099 1106 1118 1124 1132 1143 1179 1213 1220 1226 1375 1378 1381 1383 1396 1401 1403 1405 1409 1413 1420 1424 1427 1431 1432 1435 1438 1441 1447 1448 1450 1453 2859 2860 2864 2866 2869 2870 2885 2902 2914 2916 2920 2922 2929 2931 2953 2986 2995 3002 3009 3022 3026 3104 3124", "to_the_nearest_spectators_Å": ["H23–H(l) 2.06", "H27–H(l) 2.10", "H36–H(l) 2.27"], "structure_Å": "Mo1 0.00 0.00 3.70; C2 1.88 0.71 5.94; H3 2.02 -0.38 5.95; H4 1.78 1.06 6.98; H5 2.79 1.18 5.52; N6 0.69 1.07 5.17; C7 0.50 2.52 5.15; H8 -0.37 2.80 4.55; H9 0.34 2.90 6.18; H10 1.39 3.05 4.74; C11 -2.60 -0.16 2.49; H12 -3.27 -0.96 2.85; H13 -1.90 -0.59 1.75; H14 -3.20 0.59 1.95; N15 -1.87 0.45 3.59; C16 -2.73 0.88 4.68; H17 -2.14 1.31 5.50; H18 -3.31 0.03 5.09; H19 -3.45 1.63 4.32; C20 1.33 1.20 2.11; H21 1.98 1.54 0.76; H22 0.49 1.88 1.96; H23 2.15 1.50 2.77; N24 1.11 -0.20 1.90; C25 2.35 -0.92 2.28; H26 3.22 -0.50 1.74; H27 2.25 -1.98 2.05; H28 2.54 -0.80 3.37; C29 -0.08 -2.20 5.73; H30 -0.21 -1.30 6.34; H31 0.78 -2.77 6.14; H32 -0.98 -2.84 5.85; N33 0.14 -1.85 4.33; C34 0.28 -3.06 3.52; H35 1.24 -3.57 3.74; H36 -0.53 -3.78 3.73; H37 0.25 -2.82 2.44; Mo(s) 2.16 1.36 -1.23; Si(s) 0.67 -0.49 -0.06; H(l) 3.91 2.52 2.51; H(l) 2.99 -3.93 2.35; H(l) -2.21 -2.98 2.43"}}, "notes": ["Mo(N(CH3)2)4* is bound differently on the clean face (Mo to 1 Mo and 3 Si; N to 1 Si (×2)), so the two faces' values are of unlike states.", "The two faces' tops are bound in unlike ways, so their difference includes a change of path.", "In RPBE the reactant lies above the free molecule at this structure, so barriers and rates from that state mean little there."], "doubts": ["Some of these results are doubtful; see the notes after them."], "notes_on_the_results": {"doubts": ["In rev-vdW-DF2 1 of 6 starts of Mo(N(CH3)2)4* on the clean face didn't stay as they were. The lowest of those became Mo(N(CH3)2)3* + N(CH3)2*, 0.16 eV below the given state, which may be short-lived."]}, "run_times": ["a search for a fragment's layers with the learned potential PET-MAD (208 atoms): 7,774 s on 16 vCPUs (AMD EPYC).", "anneals by molecular dynamics, and relaxations with a learned potential, and not DFT (144 atoms): 62 s on one shared H100.", "relaxations with a learned potential, and not DFT (144 atoms): 2 s on one shared H100.", "rev-vdW-DF2 relaxation of a slab in our DFT code, 2 runs (144 atoms): 224 to 299 s each on 16 vCPUs (Intel Xeon).", "rev-vdW-DF2 single point on a slab in our DFT code, with a search for lower electronic states, 4 runs (144 to 181 atoms): 99 to 1,054 s each on 16 vCPUs (Intel Xeon).", "a search for a fragment's poses with the learned potential PET-MAD (149 atoms): 2,435 s on 16 vCPUs (AMD EPYC).", "a search for a step's saddles with the learned potential PET-MAD, 3 runs (149 to 181 atoms): 2,376 to 4,335 s each on 16 vCPUs (AMD EPYC, Intel Xeon).", "a search for a fragment's poses among spectators with the learned potential PET-MAD (181 atoms): 1,050 s on 16 vCPUs (Intel Xeon).", "rev-vdW-DF2 search for a saddle and its ends in our DFT code, with the learned potential PET-MAD choosing the steps (181 atoms): 11,667 s on 16 vCPUs (Intel Xeon).", "r²SCAN+rVV10 single point on a slab in our DFT code, with a search for lower electronic states, 2 runs (144 to 181 atoms): 135 to 407 s each on 16 vCPUs (AMD EPYC).", "optB88-vdW single point on a slab in our DFT code, with a search for lower electronic states, 2 runs (144 to 181 atoms): 40 to 174 s each on 16 vCPUs (AMD EPYC).", "RPBE single point on a slab in our DFT code, with a search for lower electronic states, 2 runs (144 to 181 atoms): 80 to 319 s each on 16 vCPUs (Intel Xeon).", "rev-vdW-DF2 force constants of an adsorbate by finite differences in our DFT code, 7 runs (181 atoms): 1,235 to 3,862 s each on 16 vCPUs (AMD EPYC, Intel Xeon)."]}